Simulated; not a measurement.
{"formula": "YNiCuGe2", "space_group": "I-4m2", "property": "relaxed structure and formation energy", "method": {"name": "r²SCAN", "program": "dft", "known_error": "On alloys and other crystals with few anions or none in our tests, it missed measured formation enthalpies by 0.05 eV per atom and volumes by 1.5% on average. Its competing phases and elements may have used any of our builds. Put on one zero, their energies agreed within 0.13 meV per atom in nine of ten, but about one magnetic run in fifty ended in another state."}, "notes": ["A learned potential took the relaxation's first steps, and DFT finished it. No distortion of lower symmetry was looked for, except any that an order of spins or orbitals brings, so the crystal may be unstable against one.", "The hull is built from a list of measured and predicted phases of these elements, in the same method. Most of those were relaxed by a learned potential and then loosely by DFT, which in a few left the potential's cell as it was.", "In our tests the cohesive energies of 22 transition metals missed by 0.4 eV per atom on average, and a compound carries its elements' errors in proportion.", "The states at the Fermi level are averaged over about 0.1 eV.", "The formation energy is relative to hcp Y (ferromagnetic in r²SCAN, unlike the real metal; the moments lower that metal by about 40 meV per Y atom), ferromagnetic fcc Ni, fcc Cu and diamond Ge.", "Our list of phases has no other structure of this formula, so none was compared."], "structure": {"cell": {"a": 4.034, "c": 9.99}, "sites": [["Y", "2a", 0, 0, 0], ["Ni", "2c", 0, 0.5, 0.25], ["Cu", "2d", 0, 0.5, 0.75], ["Ge", "4e", 0, 0, 0.3756]], "relaxed_in": "r²SCAN", "before_relaxation": {"source": "a calculated one from the Open Quantum Materials Database", "space_group": "I-4m2", "cell": {"a": 4.044, "c": 10.105}, "sites": [["Y", "2a", 0, 0, 0], ["Ni", "2c", 0, 0.5, 0.25], ["Cu", "2d", 0, 0.5, 0.75], ["Ge", "4e", 0, 0, 0.3771]]}}, "values": {"formation_energy_eV_per_atom": -0.63, "energy_above_hull_meV_per_atom": 5, "cohesive_energy_eV_per_atom": 4.71, "band_gap_eV": 0.0, "states_at_fermi_level_per_eV_per_atom": 0.36, "unenhanced_sommerfeld_coefficient_mJ_per_K2_per_mol_of_atoms": 0.86, "density_g_per_cm3": 7.28, "volume_Å3_per_atom": 16.26, "magnetic_order": "none", "dimensions_of_bonding": 3, "is_polar": false, "nearest_neighbours_Å": {"Cu–Ge": 2.38, "Ni–Ge": 2.38, "Y–Ge": 3.11}, "neighbours": {"Y": "8 Ge at 3.11 Å, 4 Ni at 3.21 Å and 4 Cu at 3.21 Å", "Ni": "4 Ge at 2.38 Å, 4 Cu at 2.85 Å and 4 Y at 3.21 Å", "Cu": "4 Ge at 2.38 Å, 4 Ni at 2.85 Å and 4 Y at 3.21 Å", "Ge": "2 Ni at 2.38 Å, 2 Cu at 2.38 Å, 1 Ge at 2.48 Å and 4 Y at 3.11 Å"}, "lowest_mixture_of_other_formulas": [{"formula": "YCu2Ge2", "space_group": "I4/mmm", "share_of_atoms": 0.5, "formation_energy_eV_per_atom": -0.552, "structure_is_from": "the Materials Project"}, {"formula": "YNi2Ge2", "space_group": "I4/mmm", "share_of_atoms": 0.5, "formation_energy_eV_per_atom": -0.717, "structure_is_from": "the Materials Project"}], "energy_above_that_mixture_meV_per_atom": 5}, "notes_on_the_results": {"notes": ["No lower state came from starting with parallel or opposed spins."]}, "run_times": {"relaxation_and_ground_state": ["The learned potential PET-OMat, first guess at the structure, which DFT may not use (5 atoms): 13 s on 4 vCPUs (Intel Xeon).", "r²SCAN single point, 10 runs: from 7 s (5 atoms, 400 k-points, light settings) to 24 s (10 atoms, 196 k-points, spin-polarised, light settings) on 4 vCPUs (AMD EPYC), summing to 2.1 min.", "r²SCAN single point (10 atoms, 288 k-points, spin-polarised, light settings): 24 s on 16 vCPUs (AMD EPYC).", "r²SCAN relaxation, 2 runs (5 atoms): 18 s (512 k-points, 5 steps) and 24 s (1,125 k-points, 4 steps) on 4 vCPUs (AMD EPYC).", "r²SCAN single point with band energies (5 atoms, 576 k-points, bands at 284 k-points): 23 s on 4 vCPUs (AMD EPYC).", "Together these used 20 vCPU-minutes."]}}